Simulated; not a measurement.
{"formula": "SrAuZn2Ga", "space_group": "Imm2", "property": "plasma frequency and Fermi velocity", "method": {"name": "r²SCAN", "program": "The DFT code and BoltzTraP2 26.3.1", "known_error": "In our tests on 28 metals, its plasma frequencies missed the measured ones by 13% in the median and were mostly too high, most of all in the magnets Fe and FeSn, at 1.7 and 2.6 times the measured."}, "notes": ["BoltzTraP2 interpolated the bands from 787 irreducible k-points. The sums over the Fermi surface are at 300 K, without spin–orbit coupling. The plasma frequency is Drude's, unscreened. All electrons are taken to have one mean free path λ, which isn't calculated. Correlations that make electrons heavier are left out."], "structure": {"cell": {"a": 4.479, "b": 4.497, "c": 10.325}, "sites": [["Sr", "2a", 0, 0, 0], ["Au", "2b", 0, 0.5, 0.2522], ["Zn", "2a", 0, 0, 0.6231], ["Zn", "2b", 0, 0.5, 0.7494], ["Ga", "2a", 0, 0, 0.376]], "relaxed_in": "r²SCAN", "starting_structure": "a calculated one from the Alexandria database"}, "values": {"plasma_frequency_eV": 5.53, "rms_fermi_velocity_1e5_m_per_s": 7.01, "resistivity_times_mean_free_path_1e-16_ohm_m2": 12.6, "lowest_plasma_frequency_eV": 5.38, "highest_plasma_frequency_eV": 5.73, "resistivity_times_mean_free_path_along_best_axis_1e-16_ohm_m2": 11.0, "resistivity_times_mean_free_path_along_worst_axis_1e-16_ohm_m2": 15.5}, "ground_state": {"method": "r²SCAN", "program": "dft", "energy_above_hull_meV_per_atom": 56, "magnetic_order": "none"}, "notes_on_the_results": {"notes": ["The plasma frequency is 5.73 eV along b, 5.48 along a and 5.38 along c, with a root mean square of 5.53. On their own k-mesh, these sums have 0.50 states per eV and atom at the Fermi level.", "The resistivity times λ is 11.0 × 10⁻¹⁶ Ω m² along b, 12.0 along a and 15.5 along c, with a harmonic mean of 12.6."]}, "run_times": {"this_property": ["r²SCAN single point with band energies, 4 runs (5 atoms, 432 k-points): from 13 s (bands at 152 k-points) to 48 s (bands at 320 k-points) on 4 vCPUs, summing to 2.5 min.", "r²SCAN single point with band energies (5 atoms, 432 k-points, bands at 787 k-points): 25 s on 16 vCPUs (Intel Xeon).", "BoltzTraP2, band interpolation and Boltzmann transport, 3 runs (5 atoms, 4 bands): from 10 s (787 irreducible k-points) to 11 s (320 irreducible k-points) on 4 vCPUs (AMD EPYC), summing to 32 s.", "Together these used 19 vCPU-minutes."]}}